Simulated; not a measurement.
{"formula": "La2Fe3Ni", "space_group": "R-3m", "property": "magnetocrystalline anisotropy and orbital moments", "method": {"name": "r²SCAN with spin–orbit coupling, in the projected form, by second variation, summed by tetrahedra, without the spins' canting", "program": "dft", "known_error": "On 20 ferromagnetic metals in our tests, given their measured structures and orders, it had the measured easy direction for 16 and the anisotropy constant within a factor of two for 10, but another order can reverse its sign. r²SCAN has no unique form for spins that can tilt. On 60 random magnets with small cells, in the DFT code but with smearing, older PAW data and coarser k-meshes, the spin–orbit part in its multicollinear form, which we trust less, differed from the projected form's by a median of 21%, and had the other sign for 6."}, "notes": ["The anisotropy is for 0 K, and includes the dipolar energy. We haven't tested the orbital moments against measurements.", "The remaining notes are on the crystal's structure and ground state.", "r²SCAN puts the magnetic metals Cr, Fe and Co too low in energy beside many of their compounds, so one that has been made can seem unstable, most of all where that element is among its competing phases.", "r²SCAN can give a metal moments that are too large, or that the real one lacks, and can choose the wrong order."], "structure": {"cell": {"a": 5.193, "c": 13.714}, "sites": [["La", "6c", 0, 0, 0.3763], ["Ni", "3a", 0, 0, 0], ["Fe", "9d", 0.5, 0, 0.5]], "relaxed_in": "r²SCAN", "starting_structure": "a guess, made by putting other elements into a known structure and scaling its cell"}, "values": {"anisotropy_constant_MJ_per_m3": -0.064, "anisotropy_energy_meV_per_magnetic_atom": -0.014, "easy_plane_at_right_angles_to": "c", "direction_is_clear_of_the_k_point_error": false, "orbital_moments_μB": {"spins along c": {"La": -0.006, "Fe": 0.051}, "spins along a": {"La": 0.004, "Fe": 0.042}}}, "ground_state": {"method": "r²SCAN", "program": "dft", "energy_above_hull_meV_per_atom": 238, "magnetic_order": "antiferromagnetic"}, "notes_on_the_results": {"notes": ["In the calculated order, spins are parallel out to 4.50 Å, and opposed in all of the Fe–Fe pairs at 4.81 Å and in none at 5.19 Å. The real crystal's pattern can be another.", "Spin–orbit coupling is added to the collinear state by second variation. In r²SCAN the spin moments within atomic spheres are La ±0.12, Fe ±2.71 μB.", "The spins come out lying in the plane at right angles to c. Along c they cost 0.0142 meV per magnetic atom more, so K = −0.064 MJ/m³, to within about 0.056 from the k-points and how they are summed. K is too near its error, so which direction is easier isn't settled.", "In meV per magnetic atom, the energy along a less that along c is made of +0.116 from spin–orbit coupling in second variation with smearing, −0.025 from removing the smearing and −0.105 from the dipolar fields between the atoms (without a sample's shape). Half the change in each element's spin–orbit energy is La −0.048, Ni +0.015, Fe +0.146. That splits what two elements cause together equally between them, and would add up to the first part if second order were exact.", "Orbital moments are means over a site's atoms, projected on orthogonalised (Löwdin) atomic orbitals, in second variation, and positive where parallel to the atom's spin.", "The dipolar part is summed over the spin density of the run without spin–orbit coupling. It leaves out each atom's field on itself, taking an atom to be all the points that lie nearest to it. With touching spheres as the atoms, it would be −0.104 meV per magnetic atom, in place of −0.105.", "In its projected form, r²SCAN sees the spin density only along the direction that is being tested, so a tilt of the spins away from that direction has no exchange field. Symmetry lets the spins cant when they lie along some of these directions. The projected form leaves out the energy of that canting, which can exceed the whole anisotropy, and reverse its sign.", "The finest k-mesh has 1,568 points. The directions' energies are summed on it by tetrahedra, which have no smearing but converge more slowly with the k-mesh. The density, the spin and orbital moments and the elements' shares have a Gaussian smearing of 0.1 eV. The PAW data and the cutoff, of 561 eV, are the defaults of the DFT code."]}, "run_times": {"this_property": ["r²SCAN single point (12 atoms, 196 k-points, spin-polarised): 57 s on 4 vCPUs (Intel Xeon).", "NumPy and SciPy, dipolar sum over the spin density: 11 s on 4 vCPUs (Intel Xeon).", "r²SCAN single point with force-theorem magnetic anisotropy, continued from the converged state (12 atoms, 196 k-points, 1,568-point k-mesh for the non-self-consistent bands, spin-polarised): 6.8 min on 4 vCPUs (Intel Xeon).", "Together these used 32 vCPU-minutes."]}}